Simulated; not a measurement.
{"formula": "SrCaCd2O4", "space_group": "Cmmm", "property": "Bader charges", "method": {"name": "r²SCAN, with Bader's analysis of the density", "program": "our DFT code", "known_error": "In our tests on over 100 crystals, our DFT code's and VASP's mean charges of an element differed by 0.01 e in the median, and by about 0.3 e at most, in perchlorates, where our DFT code's match a calculation with all the electrons."}, "notes": ["Sites are numbered by element in the order of the structure's list, and are given only where an element's atoms differ by 0.05 e or more.", "A Bader charge is not an oxidation state: in a salt it's usually smaller, and in an alloy it also counts how the atoms share the space.", "Our own script averages the atoms' charges, and gives any maximum of the density on a bond between two like atoms of a non-metal or metalloid to those atoms.", "The remaining notes are on the crystal's structure and ground state.", "The gap of an oxide of Zn, Cd, In or tetravalent Sn in r²SCAN is often half the real one."], "structure": {"cell": {"a": 6.861, "b": 9.642, "c": 3.423}, "sites": [["Sr", "2a", 0, 0, 0], ["Ca", "2b", 0.5, 0, 0], ["Cd", "4f", 0.25, 0.25, 0.5], ["O", "4h", 0.2617, 0, 0.5], ["O", "4i", 0, 0.2559, 0]], "relaxed_in": "r²SCAN", "starting_structure": "a calculated one, made by putting other elements into a structure from the Materials Project or the Crystallography Open Database and relaxing it with the learned potential PET-OMat"}, "values": {"mean_charges_e": {"Sr": 1.54, "Ca": 1.55, "Cd": 1.18, "O": -1.36}, "charges_of_unlike_sites_e": {"O1": -1.4, "O2": -1.32}, "mean_basin_volumes_Å3": {"Sr": 15.2, "Ca": 11.2, "Cd": 15.3, "O": 14.0}}, "ground_state": {"method": "r²SCAN", "program": "our DFT code", "energy_above_hull_meV_per_atom": 29, "magnetic_order": "none"}, "run_times": {"this_property": ["Our DFT code, r²SCAN single point with Bader charges (8 atoms, 336 k-points): 21 s on 4 vCPUs (Intel Xeon)."]}}